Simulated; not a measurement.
{"formula": "Sr2AuSi2", "space_group": "C2/m", "property": "optical response and colour of a metal", "method": {"name": "r²SCAN", "program": "dft", "known_error": "In our tests on 21 metals, its reflectance near 633 nm missed the measured one by 4 percentage points in the median, but by 19 to 28 in copper, TiN and AuAl₂, and in an earlier test by 38 in VN."}, "notes": ["The spectrum is that of independent particles, without local fields or spin–orbit coupling. The free electrons' damping isn't calculated, but taken as 0.1 eV. The transitions between bands are smeared by 0.1 eV, and their lifetimes, which would smooth peaks and dips, are left out.", "A reflectance is a flat surface's at normal incidence, and the colour is that of its mirror reflection in daylight. They and ε are means over polarisations. The film is free-standing and has that mean ε, and the sunlight is AM1.5G. The sphere is far smaller than the wavelength, and a value for a range is a mean over photon energy. The dip is the lowest clear local minimum from 390 to 750 nm, and its place is only rough.", "r²SCAN puts the filled d bands of Au too high, so any transitions from them begin too low, in a true metal by some tenths of an eV.", "The lowest plasmon is taken as the first energy at which ε₁ rises through zero with an ε₂ under 2, or under 5 if that zero is sharp. The strongest peak of energy loss can lie far higher. Over 8 eV ε₁ often grazes zero, so the plasmon can be many eV wide, and another zero could have counted. Its energy hasn't been tested against measurement."], "caution": "The crystal's structure or ground state is in some doubt; see the notes after the results.", "values": {"unscreened_plasma_energy_of_free_electrons_eV": 2.48, "least_unscreened_plasma_energy_over_polarisations_eV": 1.52, "polarisation_of_plasmon_and_onset": "in the direction in which the crystal conducts best", "lowest_plasmon_eV": 12.5, "interband_onset_eV": null, "reflectance_percent": {"450 nm": 41, "550 nm": 42, "633 nm": 38, "650 nm": 37}, "permittivity_at_633_nm": {"ε1": 7.8, "ε2": 11}, "dip_in_reflectance": {"wavelength_nm": 680, "reflectance_percent": 36}, "interband_ε2": {"0.5 eV": 17, "0.75 eV": 13, "1 eV": 17, "1.25 eV": 13, "1.5 eV": 12, "2 eV": 12, "3 eV": 11, "5 eV": 6.4}, "colour_CIELAB": {"L*": 70, "a*": -2, "b*": 0, "C*": 2}, "sunlight_absorbed_by_an_opaque_piece_percent": 57, "daylight_through_a_10_nm_film_percent": 33, "width_of_hyperbolic_range_eV": 0.08, "absorption_of_a_small_sphere_in_water_um2_per_um3": {"400 to 700 nm": 15, "700 to 1350 nm": 7.4}, "mean_interband_ε2_from_800_to_2500_nm": 14}, "structure": {"cell": {"a": 11.566, "b": 4.448, "c": 12.009, "beta": 123.55}, "sites": [["Sr", "4i", 0.0647, 0, 0.3475], ["Sr", "4i", 0.2029, 0, 0.0986], ["Au", "4i", 0.2387, 0, 0.6828], ["Si", "4i", 0.3821, 0, 0.4156], ["Si", "4i", 0.5053, 0, 0.1043]], "relaxed_in": "r²SCAN", "starting_structure": "a guess, made by putting other elements into a known structure and scaling its cell"}, "ground_state": {"method": "r²SCAN", "program": "dft", "energy_above_hull_meV_per_atom": 49, "magnetic_order": "none"}, "notes_on_the_results": {"notes": ["The free electrons' plasma energy is 2.48 eV (3.4 along b, 2.2 at 49° from a and 1.5 at 15° from c). The plasmon is given for light polarised in the direction in which the crystal conducts best. That polarisation's ε₁ first rises through zero at 1.14 eV, but with an ε₂ of 9.4 that is too damped to count as a plasmon. The lowest zero that is sharp, or has little loss, is the plasmon at 12.50 eV.", "Up to 8 eV, the mean ε₂ of the transitions between bands has a local peak of 13 at 2.2 eV. For light polarised in the direction in which the crystal conducts best, the ε₂ of the transitions between bands is already over 1 at 0.3 eV, the lowest energy that is looked at, so no onset is given. A clear window, in which it stays under 1 just above the plasmon, is looked for only where the plasmon lies under 5 eV.", "At 633 nm, depending on the polarisation, the reflectance runs from 35 to 42%, a contrast of 7 points.", "The absorption of a small sphere of it in water has no strong, clear peak between 0.5 and 5 eV, but rises to 67 μm² per μm³ by 5 eV. The sphere's plasmon needs ε₁ near −3.5 and a small ε₂.", "From 0.63 eV to 0.71 eV the crystal is hyperbolic: ε₁ is negative for one polarisation and positive for another, and in both larger in size than ε₂. The loss matters least at 0.65 eV, where ε is −19 + 12i along b and 13 + 8.7i at 16° from c. Its lower end is set by the positive ε₁, and just beyond it ε is 13 + 13i at 5° from c. Its upper end is set by the negative ε₁, and just beyond it ε is −11 + 12i along b.", "The remaining notes are on the crystal's structure and ground state.", "The crystal's relaxation moved far from the starting structure."]}, "run_times": {"this_property": ["r²SCAN single point with independent-particle optics (10 atoms, 240 k-points, 120-point k-mesh for the optics, 140 bands, k·p interpolation between the k-points): 36 s on 16 vCPUs (AMD EPYC)."]}}